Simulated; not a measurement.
{"formula": "Ba2ZnSn2", "space_group": "C2/m", "property": "orbital make-up of the electronic states", "method": {"name": "r²SCAN, with Löwdin's projections of the states", "program": "our DFT code", "known_error": "In our tests on 61 crystals, our DFT code and VASP agreed within 0.05 eV on a centre and 1 point on a share nine times in ten, but another choice of orbitals often changes a share by 10 to 60% of itself, and typically moves a centre by 0.1 eV, or by 0.3 for an early metal's d and 0.7 for a metal's p."}, "notes": ["Our DFT code projects the states on free atoms' orbitals, made orthogonal by Löwdin's method, and our own script averages over energy, so counts and shares are approximate.", "A shell's centre is the mean energy of the middle 80% of its filled states, over all its element's atoms, and its marks are the means around their 10% and 90% points. Its count includes its share of the bonds, so a formally empty shell has one too.", "In our tests against measurement (in arXiv:1505.05245 and arXiv:2007.11150), r²SCAN put the d states of Zn and Cd 1.6 to 3.2 eV too high.", "Energies are from the Fermi level, and states are counted down to −17 eV. A shell may have gaps between its marks, so its centre is a mean and needn't be a level. Weight in a distant band can pull a mark far out, and the centre too.", "Densities of states are of both spins, and are converged to about 5%, except beside narrow peaks and in dips. Those at the Fermi level are averaged over about 0.1 eV, so beside a steep edge they take in its tail.", "The rest of the states lies in shells that aren't named, such as most elements' outer s, or in no orbital, as between the atoms. Most metals' empty p shells aren't projected on, so their neighbours' counts and shares take in part of that weight.", "The empty d shell of Ba is projected on for the shares, and not for the counts.", "The d shell of Ba is wide enough to take in part of the neighbours' states, so its weight at the Fermi level can be too high.", "These states are calculated without spin–orbit coupling, which would split Ba 5p and Sn 5p."], "structure": {"cell": {"a": 12.802, "b": 4.882, "c": 12.36, "beta": 115.7}, "sites": [["Ba", "4i", 0.1033, 0, 0.4058], ["Ba", "4i", 0.2927, 0, 0.8514], ["Zn", "4i", 0.4418, 0, 0.1876], ["Sn", "4i", 0.0436, 0, 0.9102], ["Sn", "4i", 0.3887, 0, 0.3823]], "relaxed_in": "r²SCAN", "starting_structure": "a calculated one from the Alexandria database"}, "values": {"filled_shells": {"Ba 5p": {"electrons_per_atom": 6.0, "centre_eV": -14.19, "lower_mark_eV": -14.4, "upper_mark_eV": -14.0}, "Zn 3d": {"electrons_per_atom": 10.0, "centre_eV": -7.72, "lower_mark_eV": -7.9, "upper_mark_eV": -7.5}, "Sn 5s": {"electrons_per_atom": 1.7, "centre_eV": -7.26, "lower_mark_eV": -8.7, "upper_mark_eV": -4.3}, "Sn 5p": {"electrons_per_atom": 3.8, "centre_eV": -1.9, "lower_mark_eV": -5.3, "upper_mark_eV": -0.7}}, "states_at_the_fermi_level_per_eV_per_atom": 0.49, "mean_states_per_eV_per_atom_in_ranges_from_the_fermi_level": {"−1.5 to 0 eV": 0.54, "−0.3 to 0 eV": 0.21, "0 to 0.3 eV": 0.73, "0 to 1.5 eV": 0.59}, "shares_at_the_fermi_level_percent": {"Ba 5d": 57, "Sn 5p": 22, "Sn 5s": 2, "the rest": 18}, "states_at_the_fermi_level_per_eV_per_atom_of_its_element": {"Ba 5d": 0.71, "Zn 3d": 0.005, "Sn 5s": 0.024, "Sn 5p": 0.27}}, "ground_state": {"method": "r²SCAN", "program": "our DFT code", "energy_above_hull_meV_per_atom": 70, "magnetic_order": "none"}, "notes_on_the_results": {"notes": ["Within 1.5 eV of the Fermi level the density of states, per eV and atom and averaged over about 0.1 eV, is highest (0.94) at −1.10 eV. It stays above half of that from −2.23 to −0.58 eV, which reaches beyond those 1.5 eV. Within 1.5 eV of the Fermi level it is lowest (0.15) at −0.30 eV."]}, "run_times": {"this_property": ["Our DFT code, r²SCAN single point with density of states, 2 runs (10 atoms, 8×8×8 k-mesh, 15×15×15 k-mesh for the density of states): 97 s to 1.7 min each on 16 vCPUs (AMD EPYC).", "Of these, the runs added for the analysis of the shells (methods run: r²SCAN) used 26 vCPU-minutes.", "Of these, the runs added for the analysis of the Fermi level (methods run: r²SCAN) used 27 vCPU-minutes.", "A calculation may also rest on runs that weren't added for it."]}}